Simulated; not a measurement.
{"formula": "LaNiTeO6", "space_group": "C2", "property": "a calculation that gave no result", "of": {"calculation": "magnetocrystalline anisotropy", "settings": {"functional": "r2SCAN", "self-consistent": false}}, "method": {"name": "magnetocrystalline anisotropy, for the crystal as relaxed in r²SCAN+U (U = 2.4 eV on Ni)", "program": "dft"}, "notes": ["The remaining notes are on the crystal's structure and ground state.", "In our tests on oxides, the gap in r²SCAN with a U missed measured ones by 0.5 eV on average, and was about as often too wide as too narrow.", "r²SCAN+U can choose the wrong magnetic order, or give one to a crystal that really has none."], "caution": "The crystal's structure or ground state is in some doubt; see the notes after the results.", "structure": {"cell": {"a": 5.211, "b": 8.67, "c": 5.25, "beta": 91.53}, "sites": [["La", "2a", 0, 0, 0], ["Ni", "2b", 0, 0.6725, 0.5], ["Te", "2b", 0, 0.336, 0.5], ["O", "4c", 0.1257, 0.509, 0.7034], ["O", "4c", 0.1738, 0.1968, 0.7231], ["O", "4c", 0.1887, 0.8226, 0.6947]], "relaxed_in": "r²SCAN+U (U = 2.4 eV on Ni)", "starting_structure": "a calculated one from the Alexandria database"}, "ground_state": {"method": "r²SCAN+U", "program": "dft", "energy_above_hull_meV_per_atom": 0, "magnetic_order": "ferromagnetic", "kind_of_order_is_decided_in_this_method": false}, "notes_on_the_results": {"notes": ["The anisotropy is not settled, since second variation couldn't be solved, and self-consistent runs alone aren't made for an order of so low a symmetry. The finest k-mesh has 135 points, with a smearing of 0.05 eV.", "The remaining notes are on the crystal's structure and ground state.", "The magnetic order is undecided, since the lowest states are too close to rank with confidence.", "The gap depends on the order: in r²SCAN+U and on the same k-points, another state, with opposed spins and no net moment, has a gap that is 0.11 eV wider."]}, "run_times": {"this_calculation": ["r²SCAN single point with force-theorem magnetic anisotropy, stopped by an error (9 atoms, 135 k-points, spin-polarised): 27 s on 16 vCPUs (AMD EPYC).", "r²SCAN single point (9 atoms, 135 k-points, spin-polarised): 33 s on 4 vCPUs (AMD EPYC).", "pymatgen, Ewald sums of magnetic dipoles: 1 s on 4 vCPUs (Intel Xeon).", "Together these used 9.5 vCPU-minutes."]}}